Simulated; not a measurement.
{"step": "AlBrCl2* → AlBrCl* + Cl*", "face": "Al₃Sc(111)", "about": "Part of a network of reactions for the thermal atomic layer deposition of Al3Sc on itself. The slab was cut from the crystal at rev-vdW-DF2's lattice (a = 4.094 Å), and is 7.3 Å thick, with its lowest 50% of atoms held and Al and Sc outermost. In rev-vdW-DF2 it had the lowest surface energy of 9 endings of 5 low-index faces that aren't polar, each in its smallest cell, at chemical potentials midway between those of the film's equilibria with its two neighbouring solids. In rev-vdW-DF2's tests of this slab with Cl, CO and an adatom, a finer k-mesh than the energies' moved an energy of adsorption by up to 0.03 eV (2.3%), a wider cell (where the site was the same) by 0.04 eV (2.8%), and more held layers by 0.11 eV (7.6%), where the percentages are of those energies' mean size.", "method": "Plane-wave PAW DFT in our DFT code. rev-vdW-DF2 made the structures and vibrations, from starts that learned potentials proposed, and r²SCAN+rVV10, optB88-vdW and RPBE are single points on those structures. optB88-vdW is close kin to rev-vdW-DF2, so their agreement shows little, and RPBE has no dispersion, so it binds large fragments too weakly. A star marks what is adsorbed. Each fragment is alone in its cell on a clean face, where a film that grows is crowded and rough. Energies are electronic, with no zero-point energy unless they say so. The slab is Al48Sc16, with its lowest 32 atoms held, in a cell of 1.16 nm² by 25 Å, with a dipole correction. Its k-mesh is 2×2 shifted for structures and 3×3 shifted for energies, which are extrapolated from a Gaussian smearing of 0.2 eV. Each energy had a search for lower electronic states. rev-vdW-DF2's also tested for a magnet, and the other methods have spin only where it found one. Wavenumbers are with the slab held still, so by the reduced mass the stretch of a bond to one of its atoms is too low, by up to about half where that atom is much the lighter. Reactants and products are each at their lowest found, and apart, from runs that aren't among those timed here. Free molecules and solids were relaxed in rev-vdW-DF2 too, in cells and meshes of their own, and each method has one cutoff for them and the slab. Atoms count as bonded within 1.22 times the sum of their covalent radii plus 0.1 Å, and hollows of different stacking aren't told apart.", "search": "The learned potential PET-MAD began 18 scans and 40 guesses with the bonds half made, and refined the lowest, which it also tried at 24 other places. Another learned potential climbed from 32 copies of the lowest tops. DFT tried 4 of the lowest paths, and a lower one may exist. Moves between sites and conformers are taken to be faster than the step. One calculator jumped between all these structures, which is the likely cause of any warning on its trajectory's energy.", "known_errors": ["Against 15 barriers of small molecules on Ru, Rh, Ir and NiAl, derived from measurements (three are those of functionals that match molecular beams, one of them RPBE), the mean absolute error was 0.41 eV (46% of the mean size) in rev-vdW-DF2, 0.50 (55%) in r²SCAN+rVV10, 0.35 (39%) in optB88-vdW and 0.16 (18%) in RPBE. On average rev-vdW-DF2 put the 7 from the gas 0.56 eV (77%) too low, the 5 splittings on the surface 0.29 eV (31%) too low and the 3 recombinations 0.28 eV (22%) too high. In rev-vdW-DF2, 29 differences between them of over 0.2 eV (0.87 on average) were 58% off, and 86% had the right sign. So rev-vdW-DF2 missed our pass mark (0.2 eV and 25%, with differences under 50% off and 85% right in sign). RPBE met it. Trends between faces are barely tested. No measured case had a halogen, a precursor or a large ligand, or was on Mo or a silicide.", "In all 26 whole reactions that were checked against tabulated enthalpies (of metal halides, carbonyls and RuO₄), all four methods put the way from the gaseous precursor to the film too far uphill, by a mean 1.6 to 1.9 eV a molecule (47% to 57% of the mean size). Their spread doesn't show this error, and how it's shared among the steps is unknown.", "A random 162 steps were searched again on PET-MAD alone, about three times as hard and from another seed. In rev-vdW-DF2 its top was over 0.1 eV lower (about 14% of a typical barrier) in 24, and that much higher in 11. Only 10 of the lower ones were converged saddles that lead to the products, and those were at most 0.5 eV lower.", "As a test of the program alone, VASP made r²SCAN+rVV10 single points on the same structures for 1099 steps of smaller fragments without spin. Its barriers differed from our DFT code's by a mean 0.004 eV (0.6% of their mean size), and by at most 0.03."], "outcome": "The top is a saddle that was converged on DFT's forces, with a negative curvature along its mode. DFT relaxations from its two sides gave the structures before and after it. Those could stop at 0.05 eV/Å, so either may be a shelf and no true minimum.", "top_above_the_reactants_eV": {"rev-vdW-DF2": 0.19, "r²SCAN+rVV10": 0.24, "optB88-vdW": 0.2, "RPBE": 0.22, "range": "0.05 eV, 24% of their mean size (0.05 eV without RPBE)"}, "top_above_the_free_molecule_eV": {"rev-vdW-DF2": -1.77, "r²SCAN+rVV10": -1.78, "optB88-vdW": -1.8, "RPBE": -0.81, "range": "0.99 eV, 64% of their mean size (0.03 eV without RPBE)", "signs": "agree"}, "reaction_energy_eV": {"rev-vdW-DF2": -0.12, "r²SCAN+rVV10": -0.13, "optB88-vdW": -0.1, "RPBE": -0.13, "range": "0.03 eV, 25% of their mean size (0.03 eV without RPBE)", "signs": "agree"}, "rates": {"about": "By transition-state theory, at kT/h over the highest in free energy of the top and the two sides, with no tunnelling, diffusion or count of equivalent paths. Where two fragments meet, a constant is per site, and is to be multiplied by both coverages. The adsorbate's atoms vibrate harmonically on a rigid slab, with imaginary modes and those under 50 cm⁻¹ raised to that, which understates the entropy of what is loosely bound.", "°C": [200, 300, 400], "forward": {"rev-vdW-DF2_zero_point_change_to_the_top_eV": -0.01, "rev-vdW-DF2_prefactor_over_the_top_at_300_°C_per_s": "3.1e+12", "log10_rate_constant_per_s": {"rev-vdW-DF2": [10.6, 11.0, 11.2], "r²SCAN+rVV10": [10.1, 10.5, 10.8], "optB88-vdW": [10.5, 10.9, 11.1], "RPBE": [10.3, 10.7, 11.0], "range": [0.5, 0.5, 0.4], "range_without_RPBE": [0.5, 0.5, 0.4]}}, "backward": {"rev-vdW-DF2_zero_point_change_to_the_top_eV": -0.01, "rev-vdW-DF2_prefactor_over_the_top_at_300_°C_per_s": "2.4e+12", "log10_rate_constant_per_s": {"rev-vdW-DF2": [9.2, 9.8, 10.2], "r²SCAN+rVV10": [8.6, 9.3, 9.7], "optB88-vdW": [9.2, 9.8, 10.2], "RPBE": [8.7, 9.4, 9.8], "range": [0.6, 0.5, 0.5], "range_without_RPBE": [0.6, 0.5, 0.5]}}, "from_the_gas": {"about": "Of an ideal gas that is trapped at every collision, and then either leaves or takes this step, on 15 sites a nm².", "collisions_per_site_and_s_at_10_Pa": [6100.0, 5500.0, 5100.0], "log10_chance_per_collision": {"rev-vdW-DF2": [0.0, 0.0, 0.0], "r²SCAN+rVV10": [0.0, 0.0, 0.0], "optB88-vdW": [0.0, 0.0, 0.0], "RPBE": [0.0, 0.0, 0.0], "range": [0.0, 0.0, 0.0], "range_without_RPBE": [0.0, 0.0, 0.0]}}}, "in_rev-vdW-DF2": {"apart": {"AlBrCl2*": "Al to 2 Al and 1 Sc; Br to 1 Al and 1 Sc; Cl to 1 Sc", "AlBrCl*": "Al to 2 Al and 1 Sc; Br to 1 Sc", "Cl*": "Cl to 1 Al and 1 Sc"}, "along_the_path": {"before": {"eV_against_the_top_on_the_structures_mesh": -0.09, "parting_Al1–Cl3_Å": 2.36, "bonded": "Al to 2 Al and 1 Sc; Br to 1 Sc; Cl to 1 Sc"}, "top": {"eV_against_the_top_on_the_structures_mesh": 0.0, "parting_Al1–Cl3_Å": 2.81, "bonded": "Al to 2 Al and 1 Sc; Br to 1 Sc; Cl to 1 Al and 1 Sc"}, "after": {"eV_against_the_top_on_the_structures_mesh": -0.05, "parting_Al1–Cl3_Å": 3.5, "bonded": "Al to 2 Al and 1 Sc; Br to 1 Sc; Cl to 1 Al and 1 Sc"}}, "at_the_top": {"bonds_to_the_slab_Å": {"Al1–Al(s)": [2.6, 2.99], "Al1–Sc(s)": [3.02], "Br2–Sc(s)": [2.82], "Cl3–Sc(s)": [2.59], "Cl3–Al(s)": [2.65]}, "own_bonds_Å": {"Al1–Br2": 2.42, "Al1–Cl3": 2.81, "Al1–Cl4": 2.12}, "bader_charge_e": -1.25, "bader_charges_e": {"Al1": 1.11, "Br2": -0.76, "Cl3": -0.8, "Cl4": -0.8}, "work_function_eV": {"clean": 4.43, "with_it": 4.99}, "d_band_centre_of_the_bonded_atoms_when_clean_eV": 1.95, "largest_move_of_a_slab_atom_Å": 0.24, "wavenumbers_cm-1": "38i 36 42 53 71 76 109 116 159 212 293 500", "structure_Å": "Al1 0.00 0.00 2.13; Br2 0.67 2.23 2.79; Cl3 1.69 -2.24 1.98; Cl4 -0.89 -0.86 3.86; Sc(s) 0.31 2.10 -0.01; Al(s) -1.23 -0.42 -0.12; Al(s) 1.83 -0.28 -0.22; Sc(s) 3.15 -2.87 -0.06; Al(s) 0.19 -2.94 -0.09"}}, "notes": ["No barrier was sought between the gas and its adsorbed state."], "run_times": ["a search for a fragment's poses with the learned potential PET-MAD (68 atoms): 334 s on 16 vCPUs (AMD EPYC).", "a search for a step's saddles with the learned potential PET-MAD (68 atoms): 450 s on 16 vCPUs (AMD EPYC).", "rev-vdW-DF2 search for a saddle and its ends in our DFT code, with the learned potential PET-MAD choosing the steps, 2 runs (68 atoms): 202 to 350 s each on 16 vCPUs (AMD EPYC).", "rev-vdW-DF2 relaxation of a slab in our DFT code (64 atoms): 17 s on 16 vCPUs (AMD EPYC).", "rev-vdW-DF2 single point on a slab in our DFT code, with a search for lower electronic states, 3 runs (64 to 68 atoms): 14 to 144 s each on 16 vCPUs (AMD EPYC).", "r²SCAN+rVV10 single point on a slab in our DFT code, with a search for lower electronic states, 2 runs (64 to 68 atoms): 59 to 62 s each on 16 vCPUs (AMD EPYC).", "optB88-vdW single point on a slab in our DFT code, with a search for lower electronic states, 2 runs (64 to 68 atoms): 23 to 36 s each on 16 vCPUs (AMD EPYC).", "RPBE single point on a slab in our DFT code, with a search for lower electronic states, 2 runs (64 to 68 atoms): 12 to 16 s each on 16 vCPUs (AMD EPYC).", "searches for saddles and their ends with a learned potential, and not DFT (68 atoms): 15 s on one shared H100.", "rev-vdW-DF2 force constants of an adsorbate by finite differences in our DFT code (68 atoms): 178 s on 16 vCPUs (AMD EPYC)."]}